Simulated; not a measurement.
{"formula": "BiMgCo3O8", "space_group": "R-3m", "property": "band gap", "method": {"name": "HSE06, without phonons or spin–orbit coupling, but for the values that name the coupling", "program": "dft", "known_error": "In our tests on eight compounds of Cr, Fe, Co or Ni without moments, HSE06's gap was always wider than the measured one, by 0.5 to 2.3 eV, about as much as it lay above plain r²SCAN's."}, "notes": ["If this gap lies between the filled and the empty d levels of Co, HSE06 may overstate it, since in pyrite it sets such levels over 1 eV farther apart than GW does (Zhang and Jiang, 2021, Front. Chem. 9, 747972).", "HSE06's band edges were sought on its k-mesh, at points where the ground state's bands lie at or near their edges, and where its own levels pointed to a narrower gap. So a place that symmetry doesn't fix is usually taken from those bands, and is only rough.", "The change that spin–orbit coupling makes to the gap is from HSE06 made self-consistent with it.", "Coordinates of k are in the reciprocal axes of the conventional cell."], "caution": "The crystal's structure or ground state is in some doubt; see the notes after the results.", "values": {"band_gap_eV": 1.03, "gap_type": "indirect", "valence_top_at": "near k = (0, 0.56, 0.47)", "conduction_bottom_at": "Γ", "least_direct_gap_eV": 1.58, "least_direct_gap_at": "Γ", "band_gap_with_spin_orbit_eV": 1.07, "valence_top_with_spin_orbit_at": "zone-boundary point k = (0, 0.5, 1)", "least_direct_gap_with_spin_orbit_eV": 1.59}, "structure": {"cell": {"a": 5.706, "c": 15.498}, "sites": [["Bi", "3a", 0, 0, 0], ["Mg", "3b", 0, 0, 0.5], ["Co", "9d", 0.5, 0, 0.5], ["O", "6c", 0, 0, 0.229], ["O", "18h", 0.1552, 0.8448, 0.0993]], "relaxed_in": "r²SCAN+U (U = 2.3 eV on Co)", "starting_structure": "a calculated one from the Materials Project"}, "ground_state": {"method": "r²SCAN+U", "program": "dft", "energy_above_hull_meV_per_atom": 86, "band_gap_eV": 0.29, "band_gap_with_spin_orbit_eV": 0.3, "magnetic_order": "none"}, "notes_on_the_results": {"notes": ["The coupling changes the ground state's gap by at most a third, and on average narrows its direct gaps by under a third of the least one, so the bands are taken not to be inverted by it.", "The remaining notes are on the crystal's structure and ground state.", "Learned potentials relaxed some other structures of this formula and put them higher, and DFT didn't calculate them, so one may still be lower."]}, "run_times": {"this_property": ["HSE06 single point with band energies, 3 runs (13 atoms, 100 k-points, bands at 3 k-points): 23 to 28 s each on 16 vCPUs (AMD EPYC), summing to 77 s.", "r²SCAN single point, 2 runs (13 atoms): 7 s (4×4×4 k-mesh) and 9 s (320 k-points) on 4 vCPUs (AMD EPYC).", "r²SCAN single point with band energies, 2 runs (13 atoms, 196 k-points): 9 s (bands at 8 k-points) and 15 s (bands at 94 k-points) on 4 vCPUs (AMD EPYC).", "r²SCAN+SOC single point with band energies (13 atoms, 108 k-points, with a search for the band edges over many further k-points): 9 s on 16 vCPUs (AMD EPYC).", "HSE06+SOC single point with band energies (13 atoms, 100 k-points, bands at 1 k-point): 1.8 min on 32 vCPUs (AMD EPYC).", "Together these used 82 vCPU-minutes.", "Of these, the runs added for a hybrid functional (methods run: HSE06) used 14 vCPU-minutes.", "Of these, the runs added for HSE06 with spin–orbit coupling (methods run: r²SCAN, HSE06, r²SCAN+SOC, HSE06+SOC) used 68 vCPU-minutes.", "A calculation may also rest on runs that weren't added for it."]}}